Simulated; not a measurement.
{"formula": "Y4Cu3In", "space_group": "Pmm2", "property": "magnetic moments under pressure", "method": {"name": "r²SCAN, from cells of slightly less and more volume with the shape and atoms relaxed, at 0 K", "program": "dft", "known_error": "In our tests of r²SCAN on three strongly magnetic metals, the net moment's fall with pressure was within 12% of the measured one in two of them, but three times too small in YFe₂, and in 29 crystals whose d ln m/d ln V was 1 or more, another meta-GGA found no magnetic order in half, and typically differed by a factor of two in the rest."}, "caution": "The crystal's structure or ground state is in some doubt; see the notes after the results.", "values": {"log_moment_slope_with_log_volume": -0.92, "hydrostatic_bulk_modulus_GPa": 67.1}, "structure": {"cell": {"a": 3.801, "b": 4.522, "c": 10.79}, "sites": [["Y", "1a", 0, 0, 0], ["Y", "1b", 0, 0.5, 0.322], ["Y", "1c", 0.5, 0, 0.5229], ["Y", "1d", 0.5, 0.5, 0.7857], ["Cu", "1a", 0, 0, 0.722], ["Cu", "1b", 0, 0.5, 0.5914], ["Cu", "1c", 0.5, 0, 0.2386], ["In", "1d", 0.5, 0.5, 0.089]], "relaxed_in": "r²SCAN", "starting_structure": "a guess, made by putting other elements into a known structure and scaling its cell"}, "ground_state": {"method": "r²SCAN", "program": "dft", "energy_above_hull_meV_per_atom": 67, "magnetic_order": "ferromagnetic", "kind_of_order_is_decided_in_this_method": false}, "notes_on_the_results": {"notes": ["With 2% less and more volume (steps of 0.02 in ln V), and the shape and atoms relaxed, in the same magnetic order, the pressure changes by +1.40 and −1.29 GPa, which is a bulk modulus of 67.1 GPa. Each 1% of volume changes a by 0.46%, b by 0.27% and c by 0.26%.", "The integral of the spin density's size, which is 0.15 μB per atom, changes by +1.68% when squeezed and by −2.02% when stretched, so d ln m/d ln V is −0.92. The net moment changes by +0.030 and −0.032 μB per formula unit.", "The remaining notes are on the crystal's structure and ground state.", "The magnetic order is undecided, since a rougher run with opposed spins, which are slight within the atomic spheres, ended near or below parallel spins and wasn't followed up. DFT often gives a metal weak moments that the real one lacks, so this one's may not be real."]}, "run_times": {"this_property": ["r²SCAN relaxation in a fixed cell, 6 runs (8 atoms, 480 k-points, spin-polarised): from 78 s (1 step) to 2.8 min (4 steps) on 16 vCPUs (Intel Xeon), summing to 12 min."]}}